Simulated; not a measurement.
{"formula": "La3CoAl3Sn2", "space_group": "P-62m", "property": "Bader charges", "method": {"name": "r²SCAN, with Bader's analysis of the density", "program": "our DFT code", "known_error": "In our tests on over 100 crystals, our DFT code's and VASP's mean charges of an element differed by 0.01 e in the median, and by about 0.3 e at most, in perchlorates, where our DFT code's match a calculation with all the electrons."}, "notes": ["Sites are numbered by element in the order of the structure's list, and are given only where an element's atoms differ by 0.05 e or more.", "A range is over the atoms of one site, which the magnetic order or its distortion makes unlike.", "A Bader charge is not an oxidation state: in a salt it's usually smaller, and in an alloy it also counts how the atoms share the space.", "Our own script averages the atoms' charges, and gives any maximum of the density on a bond between two like atoms of a non-metal or metalloid to those atoms.", "Electrons between the atoms, as in an electride, count as an atom's unless the density has a maximum there.", "The values leave out spin–orbit coupling.", "The remaining notes are on the crystal's structure and ground state.", "r²SCAN puts the magnetic metals Cr, Fe and Co too low in energy beside many of their compounds, so one that has been made can seem unstable, most of all where that element is among its competing phases.", "r²SCAN can give a metal moments that are too large, or that the real one lacks, and can choose the wrong order."], "caution": "The crystal's structure or ground state is in some doubt; see the notes after the results.", "values": {"mean_charges_e": {"La": 1.32, "Co": -1.3, "Al": 0.13, "Sn": -1.52}, "charges_of_unlike_sites_e": {"Al": {"from": 0.02, "to": 0.23}}, "mean_basin_volumes_Å3": {"La": 23.7, "Co": 21.7, "Al": 19.7, "Sn": 34.8}}, "structure": {"cell": {"a": 7.535, "c": 4.501}, "sites": [["La", "3f", 0.3832, 0, 0], ["Co", "1a", 0, 0, 0], ["Al", "3g", 0.7888, 0, 0.5], ["Sn", "2d", "1/3", "2/3", 0.5]], "relaxed_in": "r²SCAN", "starting_structure": "a calculated one from the Alexandria database"}, "ground_state": {"method": "r²SCAN", "program": "our DFT code", "energy_above_hull_meV_per_atom": 121, "magnetic_order": "antiferromagnetic"}, "notes_on_the_results": {"notes": ["The remaining notes are on the crystal's structure and ground state.", "In its magnetic order, a distortion shifts atoms by up to 0.06 Å, which is averaged out in the structure that is given."]}, "run_times": {"this_property": ["Our DFT code, r²SCAN single point with Bader charges (36 atoms, 144 k-points, spin-polarised): 5.7 min on 16 vCPUs (AMD EPYC)."]}}